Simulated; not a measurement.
{"formula": "YBiO4", "space_group": "P2/c", "property": "electronic permittivity and Born charges", "method": {"name": "HSE06 perturbation theory, with the ions held, on the structure from r²SCAN", "program": "dft", "known_error": "In our tests of HSE06 on 19 crystals without moments, the electronic permittivity was typically 2% from the measured one, and at worst 35% too low."}, "notes": ["Those differ slightly, which adds to the error of any difference between the runs, and can by itself fail a check.", "The indices and the reflectance, at normal incidence, hold well below the gap and above the vibrations, and the polarisability is by Clausius and Mossotti's relation. A single permittivity is a mean over directions, and the single index and the reflectance follow from the mean electronic permittivity. The principal indices are listed lowest first, and the birefringence is their spread.", "Tensors have x along a and y in the plane of a and b, and a Born tensor is that of the atom at its site's listed position, with a row for each direction of the field. An element's sites are numbered in the structure's order.", "The structure's stability wasn't tested in HSE06.", "The values leave out spin–orbit coupling.", "The remaining notes are on the crystal's structure and ground state.", "The gap in r²SCAN is typically 20 to 30% too narrow, by our tests."], "caution": "Some of these results are doubtful; see the notes after them.", "structure": {"cell": {"a": 5.251, "b": 5.509, "c": 5.469, "beta": 94.39}, "sites": [["Y", "2e", 0, 0.2341, 0.25], ["Bi", "2f", 0.5, 0.7147, 0.25], ["O", "4g", 0.2442, 0.0593, 0.5709], ["O", "4g", 0.2529, 0.4508, 0.9779]], "relaxed_in": "r²SCAN", "starting_structure": "a calculated one, made by putting other elements into a structure from the Materials Project or the Crystallography Open Database and relaxing it with the learned potential PET-OMat"}, "values": {"electronic_permittivity": 4.92, "refractive_index": 2.22, "principal_refractive_indices": [2.184, 2.2, 2.272], "birefringence": 0.088, "reflectance_below_the_gap": 0.143, "electronic_polarisability_Å3_per_formula_unit": 10.7, "electronic_permittivity_tensor": [[5.1, 0, 0.13], [0, 4.77, 0], [0.13, 0, 4.91]], "born_charges_e": [{"site": "Y", "mean": 4.14, "tensor": [[4.65, 0, 0.04], [0, 3.81, 0], [0.19, 0, 3.94]]}, {"site": "Bi", "mean": 4.82, "tensor": [[4.03, 0, 0.12], [0, 5.09, 0], [0.16, 0, 5.33]]}, {"site": "O1", "mean": -2.22, "tensor": [[-2.23, -0.41, -0.34], [-0.55, -2.28, 0.04], [-0.39, 0.17, -2.16]]}, {"site": "O2", "mean": -2.25, "tensor": [[-2.12, 0.08, 0.26], [-0.01, -2.17, -0.16], [0.21, -0.25, -2.48]]}]}, "ground_state": {"method": "r²SCAN", "program": "dft", "energy_above_hull_meV_per_atom": 0, "magnetic_order": "none"}, "notes_on_the_results": {"notes": ["The field's k-mesh was a little too coarse. So HSE06's response is corrected by two thirds of the change that r²SCAN shows from that mesh to a converged one, since HSE06's electronic permittivity changed by about that share in our tests. Uncorrected, the mean electronic permittivity is 4.85.", "Where the gap without exact exchange is narrow or closed, as it is here, HSE06's electronic permittivity can be far off. In our test on PbS, as HSE06 relaxed it, it was 24% too low."]}, "run_times": {"this_property": ["HSE06 single point (12 atoms, 48 k-points): 18 s on 16 vCPUs (AMD EPYC).", "HSE06 DFPT permittivity and Born charges with their ground state (12 atoms, 48 k-points): 11 min on 16 vCPUs (AMD EPYC).", "r²SCAN DFPT permittivity and Born charges with their ground state (12 atoms, 48 k-points): 44 s on 16 vCPUs (AMD EPYC).", "r²SCAN DFPT permittivity and Born charges with their ground state (12 atoms, 150 k-points, further k-points of its own for the field's response): 91 s on 16 vCPUs (AMD EPYC).", "Together these used 3.6 vCPU-hours."]}}